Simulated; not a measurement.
{"formula": "K3Sb", "space_group": "Fm-3m", "property": "point defect", "of": {"defect": "Te on Sb's site"}, "method": {"name": "HSE06 supercell at one k-point, with the atoms held where r²SCAN+rVV10 left them after a search in PBEsol, and corrected for its size", "program": "VASP 6.6.1, with our DFT code for the band gap and the permittivities, and pydefect 0.10.1 for the correction"}, "notes": ["Charges from +1 to −1 were calculated, in a supercell of 48 atoms whose images lie 11.9 Å apart. There, at one mean-value k-point, away from Γ, VASP relaxed eleven defect structures with PBEsol, and then, with r²SCAN+rVV10, the best at each charge that the defect held. A relaxation stops, often at its first step in the second functional, once it is predicted to gain under 4 meV more in the first or 8 meV in the second, and that gain is counted. One that runs out of steps may have up to 50 meV left. The size correction (after Kumagai and Oba) uses a static permittivity of 14.3.", "Only the nearest neighbours are listed, so longer bonds may be left out.", "A shallow level's depth isn't the hybrid's own, since the model takes its mass and permittivity from the study in r²SCAN.", "The remaining notes are on the crystal's structure and ground state.", "The gap in r²SCAN+rVV10 is typically 20 to 30% too narrow, by our tests.", "With spin–orbit coupling a gap in r²SCAN+rVV10 is usually too narrow, so it needn't be nearer the real one than the gap without."], "caution": "Some of these results are doubtful; see the notes after them.", "values": {"host_band_gap_eV": 1.47, "stable_charges": [1, 0], "transition_levels": [{"charges": "+1/0", "above_valence_band_eV": 1.46, "below_conduction_band_eV": 0.01, "kind": "shallow donor"}]}, "structure": {"cell": {"a": 8.382}, "sites": [["K", "4a", 0, 0, 0], ["K", "8c", 0.25, 0.25, 0.25], ["Sb", "4b", 0.5, 0.5, 0.5]], "relaxed_in": "r²SCAN+rVV10", "starting_structure": "a measured one from the Crystallography Open Database"}, "ground_state": {"method": "r²SCAN+rVV10", "program": "our DFT code", "energy_above_hull_meV_per_atom": 0, "magnetic_order": "none"}, "notes_on_the_results": {"notes": ["VASP then ran HSE06 on two of the defect's structures and on the perfect cell, with the atoms held. Those are the states that were stable in r²SCAN or might become so, and the hybrid hasn't tested any other charge. The valence-band top is the perfect cell's highest level, moved by r²SCAN's step from its k-point to the true top, and the gap of 1.5 eV is HSE06's by our DFT code. These values leave out spin–orbit coupling, which narrows the ground state's gap by 0.13 eV.", "As the Fermi level rises through the gap, the defect's charge goes from +1 to 0. (+1/0) is shallow: no deeper state of its electron was found, and a hydrogen-like model with a calculated band mass of 0.18 free-electron masses binds it by roughly 0.012 eV. No negative state was found to be stable in the gap.", "Counting from the valence-band top, the study from r²SCAN+rVV10's energies, in the same gap, has (+1/0) shallow, about 0.012 eV from the conduction-band bottom by a hydrogen-like model.", "At a charge of +1, it has 12 K at 3.60 to 4.37 Å, where Sb had 14 K at 3.63 to 4.19 Å (of which 2 K are now 4.44 Å away).", "At a charge of −1 at least one starting structure didn't settle, or rearranged the whole cell, and is left out. At a charge of −1 the extra electrons spread widely from each of the search's usual starting structures that settled in PBEsol, whose conduction band lies too low. So four distorted starting structures were relaxed again at a k-point where that band lies 0.58 eV higher. None gave a settled structure with those electrons localised in the gap. A DX centre isn't ruled out.", "Another form of this crystal is 1 meV per atom lower, so this one may be unstable to a distortion that this supercell can't hold."], "on_the_method": {"known_error": "Twenty donors' levels were 0.13 eV from measured ones on average, but the eight deeper than 0.1 eV were 0.3 off and the worst 1.2."}}, "run_times": {"this_property": ["Our DFT code, r²SCAN single point, 2 runs (4 atoms): 6 s (4×4×4 k-mesh) and 6 s (7×7×7 k-mesh) on 4 vCPUs (AMD EPYC).", "Our DFT code, r²SCAN single point with band energies, 2 runs (4 atoms, 4×4×4 k-mesh): 5 s (bands at 2 k-points) and 7 s (bands at 32 k-points) on 4 vCPUs (AMD EPYC).", "Our DFT code, HSE06 single point (4 atoms, 5×5×5 k-mesh): 11 s on 16 vCPUs (AMD EPYC).", "Our DFT code, r²SCAN single point with band energies (4 atoms, 5×5×5 k-mesh, bands at 4 k-points): 5 s on 4 vCPUs (AMD EPYC).", "Our DFT code, r²SCAN DFPT Γ-point phonons, permittivity and Born charges with their ground state (4 atoms, 6×6×6 k-mesh, further k-points of its own for the field's response): 28 s on 4 vCPUs (AMD EPYC).", "pydefect, finite-size charge corrections, 11 runs: 2 s each on 4 vCPUs, summing to 22 s.", "Its runs, timed or not, include those on the perfect crystal, and the semilocal search for the defect's structures."]}}